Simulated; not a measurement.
{"formula": "SrSi7P10", "space_group": "P1", "property": "point defect", "of": {"defect": "interstitial H"}, "method": {"name": "DD-RSH-CAM supercell at one k-point, with the atoms held where r²SCAN left them after a search in PBEsol, and corrected for its size", "program": "VASP 6.6.1, with our DFT code for the band gap and the permittivities, and pydefect 0.10.1 for the correction", "known_error": "Hydrogen's levels were 0.13 eV from measured ones on average in eight semiconductors."}, "notes": ["Charges from +1 to −1 were calculated, in a supercell of 54 atoms whose images lie 9.5 Å apart. There, at one mean-value k-point, away from Γ, VASP relaxed eleven defect structures with PBEsol, and then, with r²SCAN, the best at each charge that the defect held. A relaxation stops, often at its first step in the second functional, once it is predicted to gain under 4 meV more in the first or 8 meV in the second, and that gain is counted. One that runs out of steps may have up to 50 meV left. The size correction (after Kumagai and Oba) uses a static permittivity of 14.8 to 19.0 by axis.", "Only its likeliest places were calculated, so a lower one may have been missed. Only the nearest neighbours are listed, so longer bonds may be left out.", "A shallow level's depth isn't the hybrid's own, since the model takes its mass and permittivity from the study in r²SCAN."], "caution": "Some of these results are doubtful; see the notes after them.", "structure": {"cell": {"a": 6.185, "b": 8.095, "c": 8.193, "alpha": 106.77, "beta": 99.14, "gamma": 105.19}, "sites": [["Sr", "1a", -0.0001, 0.0031, 0.0009], ["Si", "1a", 0.0431, 0.8233, 0.4481], ["Si", "1a", 0.2342, 0.5837, 0.0865], ["Si", "1a", 0.4197, 0.2963, 0.7406], ["Si", "1a", 0.4875, 0.6384, 0.5226], ["Si", "1a", 0.5702, 0.0096, 0.363], ["Si", "1a", 0.6662, 0.3803, 0.1713], ["Si", "1a", 0.9501, 0.4617, 0.6196], ["P", "1a", 0.1027, 0.3513, 0.8182], ["P", "1a", 0.2136, 0.7252, 0.6468], ["P", "1a", 0.28, 0.092, 0.4569], ["P", "1a", 0.3508, 0.4269, 0.2509], ["P", "1a", 0.443, 0.8462, 0.081], ["P", "1a", 0.5452, 0.1608, 0.9139], ["P", "1a", 0.6722, 0.5546, 0.7285], ["P", "1a", 0.7579, 0.9046, 0.5586], ["P", "1a", 0.8392, 0.2518, 0.3473], ["P", "1a", 0.9161, 0.6389, 0.1644]], "relaxed_in": "r²SCAN", "starting_structure": "a calculated one from the Open Quantum Materials Database"}, "values": {"host_band_gap_eV": 1.36, "stable_charges": [1, 0], "transition_levels": [{"charges": "+1/0", "above_valence_band_eV": 1.34, "below_conduction_band_eV": 0.02, "kind": "shallow donor"}]}, "ground_state": {"method": "r²SCAN", "program": "our DFT code", "energy_above_hull_meV_per_atom": 0, "magnetic_order": "none"}, "notes_on_the_results": {"notes": ["VASP then ran DD-RSH-CAM on three of the defect's structures and on the perfect cell, with the atoms held. Those are the states that were stable in r²SCAN or might become so, and the hybrid hasn't tested any other charge. The valence-band top is the perfect cell's highest level, moved by r²SCAN's step from its k-point to the true top, and the gap of 1.4 eV is DD-RSH-CAM's by our DFT code. DD-RSH-CAM's share of exact exchange falls from 100% at short range to 10% at long range, which is the inverse of the crystal's electronic permittivity, and is half way between at 0.4 Å.", "As the Fermi level rises through the gap, the defect's charge goes from +1 to 0. (+1/0) is shallow: no deeper state of its electron was found, and a hydrogen-like model with a calculated band mass of 0.38 free-electron masses binds it by roughly 0.019 eV. No negative state was found to be stable in the gap (though the crossing (+1/−1) lies only 0.01 eV inside the conduction band).", "Counting from the valence-band top, the study from r²SCAN's energies, in HSE06's gap of 1.4 eV, has (+1/0) shallow, about 0.019 eV from the conduction-band bottom by a hydrogen-like model.", "At a charge of +1, it has 1 P at 1.40 Å.", "In DD-RSH-CAM some of the charge is in a band at a charge of 0, so that state is left out.", "These further numbers aren't settled. A state at a charge of 0 isn't counted, since some of the charge is in a band. If it is counted, then by DD-RSH-CAM's own states, at +1, 0 and −1, (+1/0) lies 0.01 eV below the conduction-band bottom. The energy of so spread an electron depends on the cell. At its one k-point, the perfect crystal's lowest empty level lies 0.36 eV above the conduction-band bottom, and the electron gains up to 0.18 eV by exchange with itself.", "The remaining notes are on the crystal's structure and ground state.", "At its size, the gap in r²SCAN is typically 20 to 40% too narrow, by our tests, and can be under half the real one."]}, "run_times": {"this_property": ["Our DFT code, r²SCAN DFPT permittivity and Born charges with their ground state (18 atoms, 80 k-points, further k-points of its own for the field's response): 1.7 min on 16 vCPUs (AMD EPYC).", "Our DFT code, RPA@r²SCAN dielectric matrix at one q-point with its ground state (18 atoms, 2 k-points, 1,529 empty bands, 150 eV screening cutoff): 50 s on 16 vCPUs (AMD EPYC).", "Our DFT code, DD-RSH-CAM single point (18 atoms, 45 k-points): 3.1 min on 32 vCPUs (AMD EPYC).", "Our DFT code, DD-RSH-CAM's screened stand-in single point with band energies (18 atoms, 45 k-points, bands at 5 k-points): 4.0 min on 32 vCPUs (AMD EPYC).", "Our DFT code, r²SCAN single point (18 atoms, 36 k-points): 31 s on 4 vCPUs (AMD EPYC).", "Our DFT code, HSE06 single point with band energies (18 atoms, 45 k-points, bands at 5 k-points): 3.4 min on 32 vCPUs (AMD EPYC).", "Our DFT code, r²SCAN single point with band energies (18 atoms, 60 k-points, bands at 4 k-points): 13 s on 16 vCPUs (AMD EPYC).", "Our DFT code, r²SCAN DFPT Γ-point phonons, permittivity and Born charges with their ground state (18 atoms, 80 k-points, further k-points of its own for the field's response): 3.3 min on 16 vCPUs (AMD EPYC).", "pydefect, finite-size charge corrections, 13 runs: 2 to 3 s each on 4 vCPUs, summing to 29 s.", "Its runs, timed or not, include those on the perfect crystal, and the semilocal search for the defect's structures."]}}